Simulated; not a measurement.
{"formula": "YScI4", "space_group": "P2/m", "property": "magnetic ground state among collinear orders", "method": {"name": "r²SCAN+rVV10", "program": "dft", "known_error": "On oxides and halides that come out as metals without a U in our tests, it told rightly whether a magnet has a net moment or is an antiferromagnet in 25 of 44, and gave moments to 32 of 38 that have no magnetic order. Its competing phases and elements may have used any of our builds. Put on one zero, their energies agreed within 0.13 meV per atom in nine of ten, but about one magnetic run in fifty ended in another state."}, "notes": ["The moments are spins alone, and a site's is that within a sphere whose radius is about 0.4 of its atom's shortest bond.", "The values with spin–orbit coupling rest on a further run, with no atom moved and the spins started along c. All the others leave it out.", "Without a U, r²SCAN+rVV10 can turn an insulating oxide or halide with moments into a metal.", "r²SCAN+rVV10 can give a metal moments that are too large, or that the real one lacks, and can choose the wrong order."], "caution": "Some of these results are doubtful; see the notes after them.", "values": {"magnetic_order": "antiferromagnetic", "kind_of_order_is_decided_in_this_method": true, "net_moment_μB_per_formula_unit": 0.0, "site_moments_μB": {"Sc": [0.57, -0.57]}, "with_spin_orbit": {"sizes_of_spin_moments_μB": {"Sc": 0.57}, "net_spin_moment_μB_per_formula_unit": 0.0}, "without_it_on_the_same_k_points": {"sizes_of_spin_moments_μB": {"Sc": 0.57}, "net_spin_moment_μB_per_formula_unit": 0.06}, "list_of_orders": [{"order": "the ground state's order (spins opposed in all of the Sc–Sc pairs at 4.07 Å, all at 7.10 Å and all at 7.17 Å)", "energy_meV_per_magnetic_atom": -34}, {"order": "spins opposed in all of the Sc–Sc pairs at 4.07 Å, all at 7.10 Å and none at 7.17 Å", "energy_meV_per_magnetic_atom": -16.4}, {"order": "spins opposed in all of the Sc–Sc pairs at 4.07 Å, none at 7.10 Å and none at 7.17 Å (0.5 μB on Sc)", "energy_meV_per_magnetic_atom": -14.6}, {"order": "spins opposed in none of the Sc–Sc pairs at 4.07 Å, all at 7.10 Å and none at 7.17 Å", "energy_meV_per_magnetic_atom": -11.4}, {"order": "parallel spins (0.2 μB on Sc)", "energy_meV_per_magnetic_atom": 0}]}, "structure": {"cell": {"a": 7.091, "b": 4.108, "c": 7.165, "beta": 89.8}, "sites": [["Y", "1a", 0, 0, 0], ["Sc", "1e", 0.5, 0.5, 0], ["I", "2m", 0.3419, 0, 0.2552], ["I", "2n", 0.1748, 0.5, 0.7351]], "relaxed_in": "r²SCAN+rVV10", "starting_structure": "a calculated one from the Alexandria database"}, "ground_state": {"method": "r²SCAN+rVV10", "program": "dft", "energy_above_hull_meV_per_atom": 57}, "notes_on_the_results": {"notes": ["By their coarse meshes of k-points, the list's energies can be several meV off.", "Spins are opposed in all of the Sc–Sc pairs at 4.11 Å. The spins form alternating (111) layers, 3.2 Å apart.", "This is the lowest state found from 13 collinear starts. The list's distances and energies, per Sc, are from rougher runs with fewer k-points, on the structure relaxed from parallel spins. With the two compared states relaxed and with the full k-points, this state lies 24 meV per Sc below parallel spins. The list leaves out further states, from −8.8 up."]}}